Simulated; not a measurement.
{"formula": "K2ReBr6", "space_group": "Fm-3m", "property": "a calculation that gave no result", "of": {"calculation": "magnetocrystalline anisotropy", "settings": {"functional": "r2SCAN", "self-consistent": false}}, "method": {"name": "magnetocrystalline anisotropy, for the crystal as relaxed in r²SCAN+rVV10", "program": "dft"}, "notes": ["The remaining notes are on the crystal's structure and ground state.", "Without a U, the gap in r²SCAN+rVV10 of a compound with moments on an open d shell can be several times too narrow.", "The magnetic orders were compared without spin–orbit coupling, which is strong on Re, and can change which is lowest.", "r²SCAN+rVV10 can choose the wrong magnetic order, or give one to a crystal that really has none."], "structure": {"cell": {"a": 10.303}, "sites": [["K", "8c", 0.25, 0.25, 0.25], ["Re", "4a", 0, 0, 0], ["Br", "24e", 0.2439, 0, 0]], "relaxed_in": "r²SCAN+rVV10", "starting_structure": "a measured one from the Crystallography Open Database"}, "ground_state": {"method": "r²SCAN+rVV10", "program": "dft", "energy_above_hull_meV_per_atom": 0, "magnetic_order": "antiferromagnetic"}, "notes_on_the_results": {"notes": ["The anisotropy is not settled, since spin–orbit coupling cants the spins or mixes the levels too strongly for second variation to hold. Second variation gives K = 0.216 MJ/m³, which isn't given as a value. Spin–orbit coupling is added to the collinear state by second variation. In r²SCAN the spin moments within atomic spheres are Re ±1.96, Br ±0.03 μB. Without spin–orbit coupling, and on a rough k-mesh, the gap is about 1.6 eV. The finest k-mesh has 256 points, with 289 empty bands and a smearing of 0.05 eV."]}, "run_times": {"this_calculation": ["r²SCAN single point with force-theorem magnetic anisotropy (18 atoms, 32 k-points, spin-polarised): 2.6 min on 4 vCPUs (AMD EPYC).", "r²SCAN single point with force-theorem magnetic anisotropy (18 atoms, 32 k-points, 256-point k-mesh for the non-self-consistent bands, spin-polarised): 91 s on 16 vCPUs (AMD EPYC).", "pymatgen, Ewald sums of magnetic dipoles: 1 s on 4 vCPUs (Intel Xeon).", "Together these used 35 vCPU-minutes."]}}